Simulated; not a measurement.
{"formula": "SrLu2O4", "space_group": "Pnma", "property": "spin–orbit splittings at the band edges", "method": {"name": "r²SCAN with spin–orbit coupling", "program": "dft", "known_error": "In our tests on 11 semiconductors with no atom heavier than tellurium, r²SCAN's split-off energies were typically 5% under the measured ones (in Carrier and Wei, arXiv:cond-mat/0403409), while its gaps are usually too narrow, and its spin splittings have had only one test against measurement (Sakano et al., arXiv:1205.3005)."}, "notes": ["The bands, and so the gap, were made self-consistent with spin–orbit coupling, with no atom moved.", "The crystal has an inversion, which with time reversal keeps every level twofold, so no band's spins are split.", "r²SCAN puts lutetium's filled 4f level too high, so it may form the valence top here or mix into it, where a real crystal's doesn't.", "The remaining notes are on the crystal's structure and ground state.", "The gap in r²SCAN is typically 20 to 30% too narrow, by our tests."], "caution": "The crystal's structure or ground state is in some doubt; see the notes after the results.", "structure": {"cell": {"a": 9.965, "b": 3.331, "c": 11.73}, "sites": [["Sr", "4c", 0.2462, 0.25, 0.1508], ["Lu", "4c", 0.0739, 0.25, 0.3883], ["Lu", "4c", 0.0786, 0.25, 0.8912], ["O", "4c", 0.0757, 0.25, 0.5762], ["O", "4c", 0.2902, 0.25, 0.8306], ["O", "4c", 0.3776, 0.25, 0.521], ["O", "4c", 0.4816, 0.25, 0.2832]], "relaxed_in": "r²SCAN", "starting_structure": "a calculated one from the Open Quantum Materials Database"}, "values": {"r²SCAN_gap_without_the_coupling_eV": 4.07, "r²SCAN_gap_with_the_coupling_eV": 3.87, "valence_top_at": "Γ", "conduction_bottom_at": "Γ", "valence_spin_splitting_meV": 0, "valence_spin_splitting_coefficient_α_eV_Å": 0, "conduction_spin_splitting_meV": 0, "conduction_spin_splitting_coefficient_α_eV_Å": 0}, "ground_state": {"method": "r²SCAN", "program": "dft", "energy_above_hull_meV_per_atom": 0, "magnetic_order": "none"}, "notes_on_the_results": {"notes": ["Without the coupling, neither edge is a threefold level that lies clear of the other bands, so no split-off energy is given.", "The remaining notes are on the crystal's structure and ground state.", "Learned potentials relaxed some other structures of this formula and put them higher, and DFT didn't calculate them, so one may still be lower."]}, "run_times": {"this_property": ["r²SCAN+SOC single point with band energies (28 atoms, 24 k-points, with a search for the band edges over many further k-points): 59 s on 16 vCPUs (AMD EPYC)."]}}